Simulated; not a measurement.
{"formula": "Rb2Se3", "space_group": "Cmc2_1", "property": "lattice thermal conductivity", "of": {"temperature_K": 600}, "method": {"name": "the phonons' Boltzmann equation with three-phonon, four-phonon and isotope scattering, and wave-like tunnelling between branches, on forces from r²SCAN+rVV10", "program": "The DFT code, phono3py 4.13 and FourPhonon 1.3, with our own scripts for the force constants", "known_error": "In our tests near 300 K, some in PBEsol, crystals that were too anharmonic for this method or had imaginary modes came out at 0.3 to 4 times the measured value."}, "notes": ["An element's sites are numbered in the order in which the structure lists them.", "Wavevectors q are in the reciprocal axes of the conventional cell."], "caution": "Some of these results are doubtful; see the notes after them.", "values": {"conductivity_W_per_m_K": null}, "structure": {"cell": {"a": 7.766, "b": 10.853, "c": 7.838}, "sites": [["Rb", "4a", 0, 0.0802, 0], ["Rb", "4a", 0, 0.402, 0.2209], ["Se", "4a", 0, 0.2893, 0.6699], ["Se", "8b", 0.2411, 0.3377, 0.8473]], "relaxed_in": "r²SCAN+rVV10", "starting_structure": "a measured one from the Crystallography Open Database"}, "ground_state": {"method": "r²SCAN+rVV10", "program": "dft", "energy_above_hull_meV_per_atom": 0, "magnetic_order": "none"}, "notes_on_the_results": {"notes": ["The conductivity isn't settled, since in displacements as large as thermal motion's at 600 K the cubic forces are 38.6% of the harmonic ones, and we trust force constants of the lattice at rest only up to 30%. The fitted force constants give no imaginary phonon.", "Its phonons' widths are on average 9.2% of their frequencies, where we trust this perturbation theory only up to 8%. Without four-phonon scattering, whose calculated rates are unsure once they are so high, the mean width would be 5.7%. The solution itself came to 0.41 W/(m K), as a mean over directions. That and the figures below may be far off, and count as no values. In our tests, crystals that were too anharmonic mostly came out at 0.4 to 0.9 times their measured conductivities, but CuI at 4 times. The force constants were fitted to the forces in 142 randomly displaced supercells, with Born charges found by perturbation theory with r²SCAN.", "By direction, the solution came to 0.48 W/(m K) along a, 0.39 along b and 0.35 along c.", "The heat capacity is 1.25 MJ/(m³ K). In displacements as large as classical thermal motion's, the cubic forces are 39% of the harmonic ones. The strongest bonds set that figure, which says little of a loosely held atom. Over all the modes, most of which carry little heat, the phonons' widths are on average 9.2% of their frequencies, and would be 5.7% without four-phonon scattering. Four-phonon collisions make 17% of the scattering of those that carry the heat.", "Half of the heat is carried by phonons below 26 cm⁻¹, and nine tenths below 60, in a spectrum that reaches 251 and whose widest gap runs from 141 to 235. Half is carried by free paths of over 5.5 nm, in modes that hold 1.1% of the heat capacity. Half is carried by phonons that are faster than 1.4 km/s, and half by those that live longer than 3.4 ps. These medians follow whichever modes still carry the heat, so more scattering can raise them.", "By frequency, in steps of 10 cm⁻¹ from zero, the shares of the heat are 6, 27, 25, 19, 9, 5, 3, 2 and 2%, with 3% above 90. By branch, counted from the lowest at each wavevector, the first 6 carry 30, 21, 27, 4, 3 and 2%, and the other 24 together 13%.", "These are the 8 modes with the largest shares of the heat on this mesh of 810 wavevectors, each with its number of equivalent wavevectors, its frequency, speed and lifetime, and their joint share: branch 3 at q = (1/9, 0, 0), ×2, 14 cm⁻¹, 2.8 km/s, 20 ps, 3.0%; branch 3 at q = (0, 1/5, 1/9), ×4, 20 cm⁻¹, 2.6 km/s, 11 ps, 2.8%; branch 3 at q = (0, 0, 1/9), ×2, 12 cm⁻¹, 2.5 km/s, 20 ps, 2.4%; branch 1 at q = (0, 0, 1/9), ×2, 7 cm⁻¹, 1.5 km/s, 54 ps, 2.2%; branch 3 at q = (1/9, 1/5, 1/9), ×8, 25 cm⁻¹, 2.7 km/s, 4.0 ps, 1.9%; branch 3 at q = (0, 1/5, 0), ×2, 16 cm⁻¹, 2.6 km/s, 10 ps, 1.8%; branch 1 at q = (1/9, 1/5, 0), ×4, 11 cm⁻¹, 1.4 km/s, 22 ps, 1.8%; branch 3 at q = (1/9, 0, 1/9), ×4, 19 cm⁻¹, 2.8 km/s, 6.8 ps, 1.8%. The modes nearest Γ also stand for the longer waves that the mesh misses, so their shares, and those of the lowest frequencies, depend on the mesh. The four-phonon rates are sampled at random, so the lifetime and share of a mode that is scattered mostly that way can be far off.", "It would be 16% higher without four-phonon scattering, the same with one isotope of each element, and the same by relaxation times, which treat every collision as resisting the flow. Tunnelling between modes gives 35% of it, or 0.14 W/(m K), which is left out of the shares of the heat above. Our own correction for the longest sound waves, which phono3py's mesh samples poorly, gives 8% of the conductivity. In grains of 100 nm, whose walls scatter every phonon, it is 0.38 W/(m K), or 93% as much. That includes 0.14 W/(m K) of tunnelling, which was calculated again with the walls' scattering added to the modes' widths. Of the heat in those grains, tunnelling aside, half is carried below 29 cm⁻¹ and nine tenths below 62, and the lowest three branches carry 76%. With tunnelling, the conductivity within such a grain is 0.45 W/(m K) along a, 0.36 along b and 0.32 along c. Tunnelling isn't calculated again for the mean values without four-phonon scattering and with one isotope of each element, but is held at 0.14 W/(m K).", "By the fitted force constants, the lowest optical mode at Γ is 41 cm⁻¹, moving the atoms mostly along b, with 57% of its kinetic energy on Se (43% on Se2 and 15% on Se1) and 43% on Rb (23% on Rb1 and 19% on Rb2); and the lowest mode of the waves that double the cell, at q = (1/2, 1/2, 0), is 28 cm⁻¹, with 56% of its kinetic energy on Se (38% on Se2 and 18% on Se1) and 44% on Rb (30% on Rb2 and 14% on Rb1). Under 40 cm⁻¹ the fit can be off by tens of cm⁻¹, and can hide a weak instability. A mode can be low because its atoms are heavy, so these shares needn't show which atom is held most loosely.", "At 600 K its phonons are strongly damped. Heat then also shifts their frequencies, which is left out, and can change the value by a third or more.", "A separate calculation of its harmonic spectrum, by frozen waves, found no imaginary mode at its own wavevectors.", "The remaining notes are on the crystal's structure and ground state.", "At its size, the gap in r²SCAN+rVV10 is typically 20 to 40% too narrow, by our tests, and can be under half the real one."]}, "run_times": {"this_property": ["Drawing of randomly displaced supercells: 2 s on 4 vCPUs (AMD EPYC).", "r²SCAN+rVV10 single point, 146 runs: from 7 s (30 atoms, 2×2×2 k-mesh) to 48 s (50 atoms, 18 k-points) on 16 vCPUs, summing to 37 min.", "r²SCAN DFPT permittivity and Born charges with their ground state (10 atoms, 72 k-points, further k-points of its own for the field's response): 48 s on 16 vCPUs (AMD EPYC).", "phono3py and FourPhonon, phonon Boltzmann transport with three-phonon scattering and randomly sampled four-phonon processes, after a fit of force constants to given forces (10 atoms, 810 three-phonon q-points): 3.6 min on 16 vCPUs (AMD EPYC).", "Together these used 11 vCPU-hours."]}}